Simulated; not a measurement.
{"film": "amorphous In–Sn oxide (In:Sn = 9:1)", "defect": "a proton", "series": "Protons in whole cells of amorphous oxides, from film to film", "method": "Plane-wave PAW DFT in our DFT code, at the one k-point (¼, ¼, ¼) and at the film's own fixed lattice. r²SCAN found the structures, with the middle of a smooth cutoff at 330 eV in the searches and then at 540 eV. HSE06, DD-PBE0 and HISS are single points at those structures, at 510 eV. DD-PBE0 has 1/ε∞ = 0.242 of exact exchange, by the film's calculated ε∞, and HISS is a double range-separated hybrid. An even number of electrons was relaxed without spin, and then tested for a lower magnetic state in r²SCAN, but not in the hybrids. \"HSE06, relaxed\" has each structure converged again in HSE06. The search alone was at the k-point (½, ½, ½). A site is named by the metals about its O in the perfect film. The proton was relaxed from three starts on every O, and from more on the lower ones, with no anneal of the film. The hydride was relaxed in holes throughout the cell, and again about the lowest. A minimum or a hop wasn't kept if its atoms that move over 0.5 Å are 20 or more, and form a chain across the cell, and so join their own images. A glass can relax for good when it's disturbed. So at low or limiting minima the defect was undone and the film relaxed, and any gain of over 0.05 eV was added back there, and at each minimum that is nearer to that film than to the first. That test can miss a gain, so a low site may still owe some of its depth to one. It can also find a gain that a form hadn't taken, which puts that form too high. At −1, H was also searched throughout the cell as a hydroxyl beside two electrons that metals trap, mostly by drawing two metals together as the O between them made way, or by making room for a lone pair on any Sn, Sb or Ge. That search was at (¼, ¼, ¼), and passed over any form whose undoing left the glass itself lower. Each such form has its own correction for images. It had no hops, so how fast it arises is unknown. The table's energies are r²SCAN single points at 540 eV on the search's structures. An O's lowest minimum may also be one that the search for hops came upon, and the low sites were searched hardest. The cell's lowest were relaxed again at 540 eV. A formation energy has the Fermi level at the same method's conduction edge, with the atoms at rest, counts O from ½O₂ and H from ½H₂, and has Kumagai and Oba's correction for a charge's images, as the mean over the cell's converged structures at that charge. The level is the Fermi level at which the lowest forms that were found at the two charges tie, wherever they lie in the cell. It's counted from that edge, so one in the gap is negative. Lengths, charges and harmonic wavenumbers are r²SCAN's. A metal counts as bonded to O and to H within 2.65 and 2.45 Å for In and 2.6 and 2.35 Å for Sn. A bond to O is broken or made if it passes that by 0.15 Å on both sides.", "film's_making": "The film is modelled by 6 cubic and periodic cells of 153 atoms, with no surface and no hydrogen of their own. They're fully oxidised (In at +3, Sn at +4), so no cation dopes them, and they have no carriers. A learned potential cooled each from a melt, at 30 K/ps from 1,900 to 700 K, at no pressure. Its cations began mixed at random, and cells so small can't show whether they would separate. 6 more of this film's cells were dropped for beginning to crystallise. r²SCAN relaxed the cells to zero pressure, though a cube keeps a shear stress, mostly of 1 to 2 GPa, and aged them: it put a vacancy (neutral, and +2) or a proton at each O, or a hydride beside each metal atom, relaxed, undid that and relaxed again, and kept forms that were over 0.04 eV lower with no O–O or metal–metal bond. A wider search can still find lower ones. A sputtered or ALD film isn't made so, and its structure may differ.", "known_errors": "The following tests are of the same methods in amorphous In–Ga–Zn oxides, and not in this film. In six cells of different compositions, r²SCAN's search for the proton went on with more starts at every O and about 70% more hops, which lowered the lowest site in one, by 0.06 eV. An anneal by a learned potential, of 32 ps at up to 900 K, then led to a deeper site in two, by 0.12 and 0.18 eV (9 and 15% of the long-range barrier), or in all six, by up to 0.5, if changes that span the cell count. None of those cells was of lowered density. Some of a site's depth in a hybrid may be a gain of the film's that r²SCAN lacks. The remaining tests were of defects at single sites in such films. Forms in five compositions were relaxed again in cells eight times as large, in r²SCAN at the lower cutoff and with no new search. Some bare vacancies then gave their electrons to the band, and fell by 0.4 to 1.5 eV (30% of r²SCAN's gap or more), so the small cell can hold forms that a film wouldn't. They were all three neutral ones whose filled level lay within 0.3 eV of the conduction edge, three of 13 from there to 0.7, and seven of nine at +1 within 0.6, but none of 13 deeper forms. With electrons kept at the defect, 39 levels moved by 0.05 eV (root mean square; 4% of that gap), and 81 formation energies by 0.06, but 20 others, in which more than five atoms move over 0.5 Å, by 0.18 (15%). At the same structures, 16 r²SCAN levels differed in VASP by 0.04 eV, and 40 formation energies by 0.07 (root mean squares; 3 and 5% of the gap). From each method's conduction edge, 29 levels lay on average 0.57 eV higher in r²SCAN than in the RPA with G₀W₀'s edge, and 0.40 higher in HSE06 (19 and 14% of G₀W₀'s gap). DD-PBE0's and HISS's differed from the RPA's by 2 and 5% of it (root mean squares), though their gaps are 17% wider. Those tests were made before the hydroxyl was searched at −1. With about twice the starts its energy stayed within 0.05 eV at 17 of 24 sites, fell at six, by up to 0.3 eV (about 25% of r²SCAN's gap), and rose at one, by 0.4. A site then also starts from the whole cell's other minima, which lowered about one in eight, by a median of 0.3 eV and up to 1.2. Others may be missed by as much. In cells eight times as large, 20 forms with two electrons trapped beside one H were relaxed again too. Five of the nine whose filled level lay over r²SCAN's conduction edge or within 0.3 eV of it gave them to the band, but none of 11 deeper ones. With their electrons kept, their levels moved by 0.05 eV (root mean square; 3% of r²SCAN's gap). With the hydroxyl, 13 r²SCAN levels differed in VASP by 0.02 eV (2% of the gap), and 11 lay on average 0.57 eV over the RPA's, HSE06's 0.36 over, DD-PBE0's 0.04 under and HISS's 0.06 over (19, 12, 1 and 2% of G₀W₀'s gap). The correction for images puts its whole charge at the H, which by a model of two point charges lowers its level by about 0.02 eV.", "lab_check": "Nothing that this method gives for defects in this film has been checked against measurements. Against six measured amorphous oxides with Sn or Mg, HSE06's gaps were on average 31% too narrow, and HISS's and DD-PBE0's 12 and 15% off (root mean squares). What follows is of the same method in oxides of In, Ga and Zn alone. We found no measured thermodynamic level or formation energy of this defect in an amorphous film, so those and their trends with composition are unchecked. r²SCAN and HSE06 make H a shallow donor in crystalline ZnO, In₂O₃ and β-Ga₂O₃, as H or muonium is observed to be, while DD-PBE0 and HISS put its (+1/−1) level 0.3 eV under β-Ga₂O₃'s conduction edge. In dense amorphous InGaZnO₄ each method makes the lowest H⁺ stabler than the lowest H⁻ up to the conduction edge, in all eight cells, and in HSE06 no neutral atom was stable at any of 58 sites, as measured carriers and muons imply. A hydroxyl beside two trapped electrons, which was searched after that check, is stabler than the cell's lowest H⁺ at the edge in one of them in DD-PBE0 and HISS, and in none in r²SCAN or HSE06. With no bar set, H⁻'s filled level there (at the 50 or so sites where it stood out from the valence band) was on average 27% shallower in HSE06 than a measured state that grows with H but may be OH's, and 3 to 6% deeper in HISS and DD-PBE0. Five of hydrogen's harmonic wavenumbers in crystalline ZnO and In₂O₃ were 5.3% from measured ones in r²SCAN (root mean square, with the stretches' anharmonicity taken out), which just misses our bar of 5%. HSE06's gap of amorphous InGaZnO₄ is 21% under measured ones, and DD-PBE0's and HISS's are 8 to 9% over.", "cell": {"name": "cell 6", "atoms": "In54 Sn6 O93", "side_Å": 12.64, "film's_density_g/cm³": 6.94, "defects_per_cm³": "5e+20"}, "table_in_r²SCAN": {"columns": "the O and its metals; and at its lowest minimum, H's distances to that O and to the next in Å, the furthest move of an atom of the film in Å, and the energy. Energies are in eV, over the table's lowest.", "rows": ["60 In3 0.970 2.60 0.8 1.09", "61 In3 0.995 1.71 0.7 0.91", "62 In3Sn 0.970 2.34 0.7 1.11", "63 In4 0.987 1.95 1.1 1.40", "64 In3 0.982 2.03 0.3 1.11", "65 In3 0.980 2.02 0.3 1.17", "66 In2Sn 1.023 1.54 0.3 0.88", "67 In4 1.013 1.66 0.6 1.35", "68 In4 1.014 1.44 0.6 1.03", "69 In4 1.022 1.61 0.5 1.43", "70 In3 1.023 1.57 0.8 0.83", "71 In4 0.989 1.85 0.8 0.74", "72 In3Sn 0.974 2.02 0.8 1.34", "73 In2Sn 1.012 1.69 0.3 0.93", "74 In3 1.016 1.48 0.4 0.71", "75 In4 1.002 1.58 0.6 0.82", "76 In4 1.054 1.43 0.8 1.50", "77 In3 0.992 1.67 0.8 0.00", "78 In3 0.970 2.08 0.2 0.53", "79 In3Sn 0.979 1.87 0.4 1.77", "80 In4 0.990 1.75 0.4 1.73", "81 InSn2 0.973 2.19 0.3 1.50", "82 In4 0.973 2.54 0.5 1.68", "83 In4 1.016 1.53 0.3 0.39", "84 In3Sn 0.994 1.65 1.9 0.93", "85 In4 0.992 1.63 0.4 0.87", "86 In4 1.021 1.57 0.5 1.15", "87 In3 0.993 1.65 0.4 1.13", "88 In4 1.000 1.54 0.5 1.27", "89 In4 1.042 1.47 0.8 0.91", "90 In3Sn 0.979 2.37 0.7 1.61", "91 In4 0.981 1.94 0.8 1.42", "92 In3 0.986 1.88 0.2 0.77", "93 In4 0.976 2.14 0.3 1.52", "94 In4 1.024 1.62 0.3 1.36", "95 In4 1.014 1.61 1.0 0.99", "96 In3Sn 0.996 1.64 0.6 1.13", "97 In3Sn 0.987 1.81 0.9 1.81", "98 In4 0.969 2.31 0.4 1.33", "99 In4 0.993 1.66 0.8 1.63", "100 In3Sn 1.030 1.53 1.0 1.39", "101 In3 1.010 1.58 1.0 0.55", "102 In4 0.972 2.56 0.6 1.60", "103 In3 1.016 1.56 0.8 0.83", "105 In4 0.979 1.78 0.8 1.38", "106 In3 0.969 2.19 0.4 0.88", "107 In2Sn 0.978 2.02 1.4 0.97", "108 In4 1.021 1.57 0.7 1.31", "109 In4 0.990 1.95 0.7 0.90", "110 In4 0.999 1.61 0.3 1.20", "111 In4 0.988 1.65 1.1 0.80", "112 In3Sn 0.974 2.47 0.4 1.28", "113 In4 0.976 2.29 0.6 1.58", "114 In3Sn 0.971 2.47 1.4 1.24", "115 In4 0.987 1.65 0.9 1.16", "116 In4 0.984 1.70 0.4 1.40", "117 In3Sn 1.011 1.65 0.5 1.15", "118 In4 0.985 1.81 0.6 1.41", "119 In3Sn 0.974 2.21 0.4 1.40", "120 In3 0.994 1.68 1.4 0.53", "121 In2Sn2 1.043 1.48 0.4 0.72", "122 In3 1.031 1.44 0.3 0.26", "123 In3Sn 1.003 1.62 0.6 1.02", "124 In3 0.977 2.02 0.1 0.83", "125 In4 0.979 1.96 0.4 1.49", "126 In4 0.982 1.94 0.4 1.39", "127 In4 0.982 1.92 0.9 0.84", "128 In2Sn 0.999 1.69 0.5 0.96", "129 In2Sn 0.996 1.75 0.3 1.24", "130 In3Sn 1.012 1.56 0.5 1.23", "131 In4 0.974 1.96 1.3 0.15", "132 In3Sn 0.986 1.85 0.8 1.17", "133 In4 0.974 2.08 0.6 0.74", "134 In2Sn 1.054 1.47 0.7 1.23", "135 In4 0.974 1.99 0.6 0.99", "136 In4 0.983 2.04 1.5 0.96", "137 In3Sn 0.976 2.02 0.6 1.09", "138 In3Sn 1.022 1.55 0.5 1.46", "139 In2Sn 0.997 1.63 0.9 0.75", "140 In3 1.014 1.55 0.2 0.43", "142 In3 0.970 2.22 0.3 0.50", "143 In3Sn 1.018 1.56 0.9 1.32", "144 In3Sn 0.979 2.07 0.5 1.18", "145 In4 0.997 1.69 1.6 0.83", "146 In3Sn 0.981 2.24 0.8 1.17", "147 In3Sn 0.974 2.01 0.9 0.58", "148 In3Sn 0.970 2.23 0.2 1.37", "149 In3Sn 1.030 1.47 0.5 0.94", "150 In3Sn 0.970 2.36 0.8 1.38", "151 In4 1.010 1.59 0.3 1.36", "152 In2Sn 0.974 2.30 0.3 1.46"], "mean_eV": 1.1, "standard_deviation_eV": 0.37, "mean_by_metals_eV": {"In3": "0.73 at 18 sites", "In2Sn": "1.05 at 8 sites", "In4": "1.18 at 39 sites", "In3Sn": "1.25 at 24 sites"}}, "O_on_which_no_minimum_was_kept": {"In3": 1, "In4": 1}, "cell's_gap_eV": {"r²SCAN": 0.89, "HSE06": 1.84, "DD-PBE0": 2.45, "HISS": 2.77, "HSE06, relaxed": 1.92}, "lowest_at_charge_+1": [{"site": "O 77 (In3)", "its_metals_in_the_perfect_film_(and_how_many_O_each_has)": "In at 2.16 Å (5 O), In at 2.17 Å (6 O), In at 2.18 Å (6 O)", "hydrogen_is": "a hydroxyl", "hydrogen": [{"nearest_O_Å": 0.992, "next_O_Å": 1.67, "between_those_O_Å": 2.61, "nearest_O's_metals": "In at 2.20 Å (6 O), In at 2.28 Å (5 O), In at 2.30 Å (6 O)", "Bader_charge_e": 0.62}], "H's_wavenumbers_cm⁻¹": [3140, 1109, 965], "film's_change": {"furthest_move": "O by 0.82 Å", "move_over_0.5_Å": "1 O and 1 In", "bonds_broken": "1 In–O and 1 Sn–O", "bonds_made": "3 In–O"}, "atoms_within_3.5_Å_xyz": "H 0.00 0.00 0.00; O 0.77 0.60 -0.14; O -1.39 -0.83 -0.39; O 1.12 -2.19 0.28; In -2.31 1.02 -0.38; In 2.56 -0.66 -0.37; In -0.41 -2.04 -1.84; In 0.85 1.43 -2.28; O -1.07 2.26 -1.50; In 1.49 2.11 1.42; O 1.06 0.55 2.74; O -1.98 1.58 1.64; O 0.55 -0.60 -3.12; In -2.07 -2.31 0.98; In 1.36 -1.82 2.41; O -0.78 -1.63 2.79; In -0.97 0.62 3.23", "formation_energy_eV": {"r²SCAN": -1.98, "HSE06": -1.89, "DD-PBE0": -1.61, "HISS": -1.64, "HSE06, relaxed": -1.84}}, {"site": "O 77 (In3)", "its_metals_in_the_perfect_film_(and_how_many_O_each_has)": "In at 2.16 Å (5 O), In at 2.17 Å (6 O), In at 2.18 Å (6 O)", "hydrogen_is": "a hydroxyl", "hydrogen": [{"nearest_O_Å": 0.99, "next_O_Å": 1.7, "between_those_O_Å": 2.64, "nearest_O's_metals": "In at 2.21 Å (6 O), In at 2.29 Å (6 O), In at 2.32 Å (5 O)", "Bader_charge_e": 0.61}], "H's_wavenumbers_cm⁻¹": [3191, 1089, 968], "film's_change": {"furthest_move": "O by 0.36 Å", "bonds_made": "1 In–O"}, "atoms_within_3.5_Å_xyz": "H 0.00 0.00 0.00; O 0.77 0.61 -0.16; O -1.42 -0.86 -0.37; O 1.09 -2.17 0.21; In -2.32 1.00 -0.37; In 2.54 -0.67 -0.44; In -0.44 -2.08 -1.81; In 0.77 1.36 -2.32; O -1.11 2.20 -1.53; O 0.99 0.46 2.72; In 1.53 2.04 1.49; O -2.00 1.58 1.65; O 0.52 -0.68 -3.14; In 1.31 -1.82 2.36; In -2.09 -2.39 0.96; O -0.83 -1.68 2.75; In -1.03 0.55 3.21", "formation_energy_eV": {"r²SCAN": -1.98, "HSE06": -1.88, "DD-PBE0": -1.61, "HISS": -1.58, "HSE06, relaxed": -1.83}}, {"site": "O 131 (In4)", "its_metals_in_the_perfect_film_(and_how_many_O_each_has)": "In at 2.11 Å (4 O), In at 2.13 Å (6 O), In at 2.16 Å (6 O), In at 2.36 Å (6 O)", "hydrogen_is": "a hydroxyl", "hydrogen": [{"nearest_O_Å": 0.974, "next_O_Å": 1.97, "between_those_O_Å": 2.94, "nearest_O's_metals": "In at 2.16 Å (6 O), In at 2.18 Å (6 O), In at 2.54 Å (6 O)", "Bader_charge_e": 0.59}], "H's_wavenumbers_cm⁻¹": [3549, 943, 805], "film's_change": {"furthest_move": "In by 1.27 Å", "move_over_0.5_Å": "1 In and 2 O", "bonds_broken": "3 In–O", "bonds_made": "5 In–O"}, "atoms_within_3.5_Å_xyz": "H 0.00 0.00 0.00; O -0.44 -0.12 0.86; O 0.95 0.26 -1.70; O 1.60 1.88 0.73; O 2.27 -0.81 0.94; In -1.63 1.66 1.29; In 0.15 -1.64 -2.11; In -1.93 -1.69 0.84; O -1.77 -1.61 -1.25; O 0.67 -2.73 -0.47; In 2.71 0.69 -0.59; In 1.45 0.59 2.39; In -0.18 1.86 -2.37; O -1.99 2.13 -0.81; O -3.25 0.21 0.76; O -0.33 1.53 2.96; In 1.44 -2.65 1.54", "formation_energy_eV": {"r²SCAN": -1.83, "HSE06": -1.62, "DD-PBE0": -1.36, "HISS": -1.22, "HSE06, relaxed": -1.57}}], "lowest_H⁻_at_charge_−1,_from_145_starts": [{"hydrogen_is": "H on metal", "hydrogen": [{"nearest_O_Å": 2.376, "its_metals": "In at 1.81 Å (5 O), In at 2.16 Å (5 O)", "Bader_charge_e": -0.42}], "H's_wavenumbers_cm⁻¹": [1521, 798, 645], "film's_change": {"furthest_move": "O by 0.30 Å"}, "atoms_within_3.5_Å_xyz": "H 0.00 0.00 0.00; In 1.67 0.68 -0.14; In -0.75 -0.35 1.99; O -2.03 0.63 -1.06; O 1.27 0.51 2.23; O -1.98 1.30 1.37; O 2.38 -1.39 0.05; O -1.91 -1.87 1.13; O 0.89 2.73 -0.49; O -0.63 -2.38 -1.57; In -2.43 -1.46 -0.88; In -1.19 2.72 -0.01; O 2.57 0.50 -2.05; O 0.44 -2.08 2.56; O 0.21 1.38 -3.13", "formation_energy_eV": {"r²SCAN": 1.4, "HSE06": 1.26, "DD-PBE0": 0.98, "HISS": 0.81, "HSE06, relaxed": 1.21}}, {"hydrogen_is": "H on metal", "hydrogen": [{"nearest_O_Å": 2.377, "its_metals": "Sn at 1.83 Å (5 O), In at 2.06 Å (5 O)", "Bader_charge_e": -0.43}], "H's_wavenumbers_cm⁻¹": [1504, 1065, 581], "film's_change": {"furthest_move": "O by 0.96 Å", "move_over_0.5_Å": "2 O", "bonds_broken": "1 Sn–O", "bonds_made": "1 In–O"}, "atoms_within_3.5_Å_xyz": "H 0.00 0.00 0.00; Sn -0.60 -0.29 -1.71; In 0.62 -1.68 1.01; O -0.18 -2.17 -0.95; O -1.56 1.57 0.96; O 1.42 0.31 1.94; O 0.04 1.64 -1.99; O -2.62 -0.24 -1.36; O 1.28 -0.71 -2.63; In 0.10 1.94 2.31; O -1.70 -1.72 1.89; In -2.68 0.09 1.78; O 2.77 -1.63 0.80; In 2.24 1.22 -2.36", "formation_energy_eV": {"r²SCAN": 1.53, "HSE06": 1.4, "DD-PBE0": 1.13, "HISS": 0.91, "HSE06, relaxed": 1.36}}], "level_(+1/−1)_with_H⁻_alone_at_−1,_from_the_conduction_edge_eV": {"r²SCAN": 1.69, "HSE06": 1.57, "DD-PBE0": 1.3, "HISS": 1.22, "HSE06, relaxed": 1.53}, "methods_agree_on_its_sign": true, "lowest_hydroxyls_beside_two_trapped_electrons_at_charge_−1,_from_340_starts": [{"hydrogen_is": "a hydroxyl", "hydrogen": [{"nearest_O_Å": 0.981, "next_O_Å": 1.85, "between_those_O_Å": 2.79, "nearest_O's_metals": "In at 2.17 Å (6 O), In at 2.19 Å (6 O)", "Bader_charge_e": 0.61}], "trapped_electrons": {"of_the_highest_filled_level": "In with 4 O has 17% (and gains 0.62 e), In with 4 O has 11% (and gains 0.33 e)", "closest_of_those_metals": "In–In at 2.72 Å, against 3.23 in the perfect film"}, "H's_wavenumbers_cm⁻¹": [3401, 1059, 640], "film's_change": {"furthest_move": "O by 1.75 Å", "move_over_0.5_Å": "3 O, 2 In and 1 Sn", "bonds_broken": "5 In–O and 1 Sn–O", "bonds_made": "3 In–O and 1 Sn–O"}, "atoms_within_3.5_Å_xyz": "H 0.00 0.00 0.00; O 0.74 0.35 -0.54; O -1.60 -0.83 0.41; O -0.14 1.00 2.16; In -0.18 1.89 -1.80; In -0.53 -1.01 2.38; In 2.87 0.21 -0.11; O -2.04 0.88 -2.04; In -1.72 -2.39 -0.89; In 1.42 -1.31 -2.63; In -3.24 0.32 -0.32; In 0.89 2.70 1.67; O 2.61 -1.82 -0.92; O 0.37 0.41 -3.29; O -0.04 3.33 -0.25; O -0.81 -2.01 -2.74", "formation_energy_eV": {"r²SCAN": 0.47, "HSE06": 0.28, "DD-PBE0": 0.01, "HISS": -0.07, "HSE06, relaxed": 0.23}, "notes": ["Here, in r²SCAN, the highest filled level lies over the conduction edge or within 0.3 eV of it, so in a larger cell the band may take its electrons.", "It came from the search at a single site, whose runs are in that one's record.", "The film doesn't go back once this form is undone, but in r²SCAN stays 0.63 eV over where it began, which could hide a gain of its own."]}, {"hydrogen_is": "a hydroxyl", "hydrogen": [{"nearest_O_Å": 0.982, "next_O_Å": 1.77, "between_those_O_Å": 2.68, "nearest_O's_metals": "In at 2.18 Å (6 O), In at 2.21 Å (6 O), In at 2.38 Å (5 O)", "Bader_charge_e": 0.6}], "trapped_electrons": {"of_the_highest_filled_level": "Sn with 4 O has 23% (and gains 0.82 e)"}, "H's_wavenumbers_cm⁻¹": [3374, 959, 822], "film's_change": {"furthest_move": "Sn by 1.54 Å", "move_over_0.5_Å": "1 Sn, 2 O and 1 In", "bonds_broken": "2 In–O and 3 Sn–O", "bonds_made": "4 In–O and 1 Sn–O"}, "atoms_within_3.5_Å_xyz": "H 0.00 0.00 0.00; O 0.33 0.32 -0.87; O -0.98 0.21 1.46; In 0.39 2.51 -0.56; Sn 0.80 0.46 2.48; O 1.62 1.86 1.18; O -1.87 1.84 -0.86; In -1.56 0.21 -2.31; O -0.80 -2.80 0.09; In 1.87 -0.44 -2.21; In -2.27 -1.52 1.08; O 1.62 -1.52 2.05; O -2.67 -1.14 -1.11; O 3.22 -0.38 -0.39; In -2.78 1.43 0.95; O 0.19 0.14 -3.40", "formation_energy_eV": {"r²SCAN": 0.77, "HSE06": 0.79, "DD-PBE0": 0.52, "HISS": 0.73, "HSE06, relaxed": 0.71}, "notes": ["Here, in r²SCAN and HSE06, the highest filled level lies over the conduction edge or within 0.3 eV of it, so in a larger cell the band may take its electrons.", "The film doesn't go back once this form is undone, but in r²SCAN stays 0.36 eV over where it began, which could hide a gain of its own."]}, {"hydrogen_is": "a hydroxyl", "hydrogen": [{"nearest_O_Å": 0.981, "next_O_Å": 1.8, "between_those_O_Å": 2.76, "nearest_O's_metals": "In at 2.25 Å (6 O), In at 2.26 Å (4 O), In at 2.28 Å (6 O)", "Bader_charge_e": 0.6}], "trapped_electrons": {"of_the_highest_filled_level": "In with 4 O has 22% (and gains 0.61 e), In with 4 O has 13% (and gains 0.31 e)", "closest_of_those_metals": "In–In at 2.76 Å, against 3.23 in the perfect film"}, "H's_wavenumbers_cm⁻¹": [3379, 1011, 823], "film's_change": {"furthest_move": "O by 1.32 Å", "move_over_0.5_Å": "1 O", "bonds_broken": "1 In–O", "bonds_made": "2 In–O"}, "atoms_within_3.5_Å_xyz": "H 0.00 0.00 0.00; O -0.15 -0.39 0.89; O 0.42 0.34 -1.72; Sn -0.38 -1.57 -2.12; In 0.73 0.94 2.47; In 1.02 -2.32 1.23; In -2.30 -0.73 1.51; O -2.25 -1.14 -1.46; O 0.43 -2.79 -0.73; O 1.48 2.33 0.97; In 0.65 2.68 -1.08; O 2.07 -0.63 2.15; In -2.53 1.80 0.43; O -1.43 2.51 -1.52; In 2.54 0.17 -2.32", "formation_energy_eV": {"r²SCAN": 0.91, "HSE06": 0.81, "DD-PBE0": 0.53, "HISS": 0.59, "HSE06, relaxed": 0.77}, "notes": ["Here, in r²SCAN, the highest filled level lies over the conduction edge or within 0.3 eV of it, so in a larger cell the band may take its electrons."]}], "that_level_with_the_lower_of_H⁻_and_a_hydroxyl_beside_two_trapped_electrons_eV": {"r²SCAN": 1.22, "HSE06": 1.09, "DD-PBE0": 0.81, "HISS": 0.78, "HSE06, relaxed": 1.04}, "methods_agree_on_that_one's_sign": true, "note_on_it": "In r²SCAN it rests on a shallow trap, whose electrons the band may take in a larger cell.", "notes": ["The defect was undone at 60 minima of charge +1, and the film gained under 0.05 eV at each."], "run_times": ["rough r²SCAN relaxations of a search, in our DFT code, 164 runs (153 to 154 atoms): 67 to 3,314 s each on 4 vCPUs (AMD EPYC, Intel Xeon).", "r²SCAN single points at the search's sites, with the search for lower states, in our DFT code, 4 runs (154 atoms): 67 to 118 s each on one H100.", "r²SCAN relaxation and single point, in our DFT code, 10 runs (153 to 154 atoms): 145 to 899 s each on 8 vCPUs (AMD EPYC, Intel Xeon).", "single points in HSE06, DD-PBE0, HISS, with the search for lower states, in our DFT code, 25 runs (153 to 154 atoms): 36 to 67 s each on one H100.", "HSE06 relaxation and single point, in our DFT code, 9 runs (153 to 154 atoms): 20 to 37 s each on one H100.", "single points in r²SCAN, HSE06, DD-PBE0, HISS, with the search for lower states, in our DFT code (153 atoms): 100 s on one H100.", "single points in HSE06, with the search for lower states, in our DFT code (153 atoms): 40 s on one H100.", "the whole cell's rough r²SCAN force constants, by finite differences, in our DFT code, 20 runs (154 atoms): 104 to 169 s each on one H100.", "r²SCAN saddle search and single point, in our DFT code, 16 runs (154 atoms): 203 to 1,001 s each on 8 vCPUs (AMD EPYC, AMD EPYC 9755, Intel Xeon).", "HSE06 saddle search and single point, in our DFT code, 16 runs (154 atoms): 27 to 107 s each on one H100.", "the molecule H₂ in each method, in our DFT code (2 atoms): 97 s on 8 vCPUs (AMD EPYC).", "r²SCAN force constants by finite differences, in our DFT code, 7 runs (154 atoms): 238 to 1,227 s each on 8 vCPUs (AMD EPYC, Intel Xeon)."]}